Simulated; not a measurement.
{"formula": "Rb2MnSbF6", "space_group": "I4/mmm", "property": "orbital make-up of the electronic states", "method": {"name": "r²SCAN+U (U = 1.7 eV on Mn), with Löwdin's projections of the states", "program": "our DFT code", "known_error": "In our tests on eleven compounds of Cr to Ni, VASP's U, which acts on other orbitals than our DFT code's, gave the d states 1 to 9 points more of the valence edge, in one made the lowest empty state another band's, and moved the d states' centre up by up to 0.4 eV and the anion's p down by up to 0.6 in the five where those were compared, while another choice of orbitals often changes a share by 10 to 60% of itself."}, "notes": ["Our DFT code projects the states on free atoms' orbitals, made orthogonal by Löwdin's method, and our own script averages over energy, so counts and shares are approximate.", "A shell's centre is the mean energy of the middle 80% of its filled states, over all its element's atoms, and its marks are the means around their 10% and 90% points. Its count includes its share of the bonds, so a formally empty shell has one too.", "What a shell has below the lowest energy that is counted, as in the 2s bands of N, O and F, is left out, so its count can be short.", "Energies are from the valence-band top, and states are counted down to −12 eV, or −17 for Rb 4p and Sb 5s. A shell may have gaps between its marks, so its centre is a mean and needn't be a level. Weight in a distant band can pull a mark far out, and the centre too.", "The U lowers the filled states of the shell that it acts on and raises the empty ones, so these figures depend on its size.", "The shares of the highest filled and the lowest empty state are means over any states that are degenerate with them. Those within 0.3 eV can differ, since a flatter band nearby can outweigh that state.", "The rest of the states lies in shells that aren't named, such as most elements' outer s, or in no orbital, as between the atoms. Most metals' empty p shells aren't projected on, so their neighbours' counts and shares take in part of that weight.", "These states are calculated without spin–orbit coupling, which would split Rb 4p and Sb 5p.", "The remaining notes are on the crystal's structure and ground state.", "In our tests on five chlorides and bromides, the gap in r²SCAN with a U was up to 1.5 eV too narrow. We have tested no fluoride, whose gap may be several eV too narrow.", "r²SCAN+U can choose the wrong magnetic order, or give one to a crystal that really has none."], "caution": "The crystal's structure or ground state is in some doubt; see the notes after the results.", "values": {"filled_shells": {"Rb 4p": {"electrons_per_atom": 6.0, "centre_eV": -11.3, "lower_mark_eV": -11.4, "upper_mark_eV": -11.2}, "Mn 3d": {"electrons_per_atom": 5.1, "centre_eV": -2.73, "lower_mark_eV": -5.9, "upper_mark_eV": -0.9}, "Sb 5s": {"electrons_per_atom": 1.8, "centre_eV": -7.47, "lower_mark_eV": -10.4, "upper_mark_eV": -2.7}, "Sb 5p": {"electrons_per_atom": 1.7, "centre_eV": -3.2, "lower_mark_eV": -7.5, "upper_mark_eV": 0.0}, "F 2p": {"electrons_per_atom": 5.7, "centre_eV": -5.19, "lower_mark_eV": -7.0, "upper_mark_eV": -3.7}}, "shares_within_0.3_eV_of_the_valence_band_top_percent": {"Sb 5p": 79, "F 2p": 16, "Mn 3d": 1, "the rest": 3}, "shares_within_0.3_eV_of_the_conduction_band_bottom_percent": {"Sb 5p": 80, "F 2p": 12, "Mn 3d": 1, "the rest": 6}, "shares_of_the_highest_filled_state_percent": {"Sb 5p": 81, "F 2p": 17, "the rest": 2}, "shares_of_the_lowest_empty_state_percent": {"Sb 5p": 80, "F 2p": 13, "the rest": 7}}, "structure": {"cell": {"a": 6.096, "c": 10.226}, "sites": [["Rb", "4d", 0, 0.5, 0.25], ["Mn", "2a", 0, 0, 0], ["Sb", "2b", 0, 0, 0.5], ["F", "4e", 0, 0, 0.1984], ["F", "8h", 0.2466, 0.2466, 0]], "relaxed_in": "r²SCAN+U (U = 1.7 eV on Mn)", "starting_structure": "a calculated one from the Alexandria database"}, "ground_state": {"method": "r²SCAN+U", "program": "our DFT code", "energy_above_hull_meV_per_atom": 227, "magnetic_order": "antiferromagnetic", "kind_of_order_is_decided_in_this_method": false}, "notes_on_the_results": {"notes": ["The highest energy at which Rb 4p holds most of the states is −11.13 eV, and the next band begins 0.60 eV above that.", "The remaining notes are on the crystal's structure and ground state.", "The crystal's relaxation moved far from the starting structure.", "The magnetic order is undecided, since the orders that were compared may have ended in different structures or states.", "Against the structure on which the magnetic orders were first compared, the lowest one's relaxation strains the crystal by up to 10.9% and shifts atoms by up to 0.24 Å."]}, "run_times": {"this_property": ["Our DFT code, r²SCAN+U single point with density of states (20 atoms, 48 k-points, 486-point k-mesh for the density of states, spin-polarised): 52 s on 16 vCPUs (Intel Xeon)."]}}